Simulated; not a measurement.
{"material": "amorphous Si₇₄Te₂₆ oxide", "family": "optical oxide films and glasses", "design": {"base": "Si", "second": "Te", "second_percent": 26, "third": null, "third_percent": 0, "fourth": null, "fourth_percent": 0}, "nominal_atomic_percent": {"O": 66.67, "Si": 24.67, "Te": 8.67}, "method": "One cell of this glass, which learned potentials quenched from the melt and DFT then relaxed. One cell's values scatter about the glass's. Springs kept the hot anions from pairing. So fast a quench leaves more disorder than a real glass has, and the composition may really crystallise or unmix. VASP then calculated the cells in r²SCAN+rVV10 at one k-point, without spin. A cell counts as relaxed if no force is over 0.15 eV/Å. A learned potential proposes how the ions follow a strain or a field, and directions in which it slides are pinned. That can leave one cell's modulus a fifth too high. The moduli are Voigt's averages, an upper bound. Neighbours are counted within 1.32 times the cation's usual distance to its three nearest anions, and their means are over the cations. The mean bond length averages each kind of bond's median. The formation energy is from the elements' crystals and molecules, whose runs had their own cutoff and k-meshes, with no correction. The electrons' responses are plain r²SCAN's. The spectrum is of independent electrons on a finer mesh, with the empty bands raised by HSE06's shift. Tauc's line is fitted where α is 30,000 to 200,000 per cm, and no gap is given where it ends well below the cells' lowest transitions. The index is at 633 nm, from ε∞ in a finite field, with that spectrum's dispersion.", "check_against_measurements": {"summary": "Against measurements on dense films and bulk glasses of oxides and oxynitrides, this method's mean error, and its root-mean-square error in a change, were: density 1% low and 5% (45 cases); Young's modulus 18% low and 21% (29 cases); index 1% high and 3% (34 cases); dielectric constant κ 3% low and 37% (76 cases); Tauc gap 13% low and 23% (31 cases, and 1 with no value). Over amorphous materials of all sorts, they were 1% high and 2% for 50 bond lengths, and 1% high and 13% for 53 coordination numbers. No formation energy or thermal conductivity was compared.", "properties": {"density": {"bar": "met", "least_change_taken_as_resolved": "12%"}, "Young's modulus": {"bar": "missed, with an error in a change of 21% (23% among films), against a bar of 11% and 64% for predicting no change", "least_change_taken_as_resolved": "26%"}, "refractive index": {"bar": "missed, with an error in a change of 4.1% among films, against a bar of 3.5% and 19% for predicting no change", "least_change_taken_as_resolved": "7%"}, "dielectric constant κ": {"bar": "missed, with an error in a change of 37% (45% among films), against a bar of 15% and 90% for predicting no change", "least_change_taken_as_resolved": "57%"}, "Tauc gap": {"bar": "missed, with an error in a change of 23%, against a bar of 9% and 39% for predicting no change", "least_change_taken_as_resolved": "26%"}, "mean bond length": {"bar": "missed, with an error in a change of 2.7% among films, against a bar of 2% and 22% for predicting no change", "least_change_taken_as_resolved": "4%"}, "mean coordination number": {"bar": "missed, with an error in a change of 13% (15% among films), against a bar of 10% and 69% for predicting no change", "least_change_taken_as_resolved": "17%"}}}, "atoms_in_the_cell": {"O": 68, "Si": 25, "Te": 9}, "density_g_per_cm3": 3.428, "youngs_modulus_gpa": 80.96, "mean_coordination": 4.088, "mean_bond_length_angstrom": 1.712, "formation_energy_ev_per_atom": -2.454, "static_dielectric_constant": 7.042, "refractive_index": 1.697, "tauc_gap_ev": 4.353, "bulk_modulus_gpa": 48.391, "shear_modulus_gpa": 33.149, "electronic_dielectric_constant": 2.808, "hse06_gap_between_levels_at_gamma_ev": 4.104, "failures": [], "structure_from_the_learned_potential": {"cubic_cell_side_angstrom": 11.185, "positions_angstrom": {"O": [[3.074, 4.325, 7.47], [1.376, 10.039, 11.125], [8.319, 7.491, 9.877], [10.607, 2.641, 10.4], [7.185, 7.223, 6.294], [5.868, 7.968, 4.179], [0.078, 4.464, 8.483], [0.742, 8.808, 1.957], [1.362, 8.871, 7.064], [10.243, 1.825, 5.26], [4.335, 5.826, 3.179], [8.28, 8.998, 4.634], [2.143, 6.336, 5.474], [4.961, 0.565, 9.651], [8.66, 0.187, 7.772], [2.166, 10.495, 4.8], [8.664, 10.053, 9.985], [4.299, 3.414, 1.996], [10.833, 6.269, 2.33], [4.341, 9.343, 8.605], [7.119, 5.178, 10.017], [5.923, 1.391, 2.518], [7.121, 1.967, 9.019], [4.638, 4.411, 9.544], [10.988, 3.994, 3.732], [10.922, 0.079, 9.18], [6.777, 3.817, 2.521], [1.784, 3.622, 5.388], [2.118, 3.335, 9.796], [3.509, 0.263, 2.486], [8.884, 5.626, 8.129], [7.77, 8.626, 1.02], [6.677, 1.131, 6.44], [4.655, 6.406, 6.165], [9.743, 5.427, 10.595], [6.323, 9.677, 6.24], [5.417, 6.935, 9.067], [8.662, 2.748, 7.18], [5.718, 10.086, 2.034], [0.813, 8.148, 4.43], [10.437, 10.589, 4.066], [11.014, 0.851, 0.808], [8.424, 1.793, 0.274], [3.28, 5.551, 0.796], [10.151, 4.543, 6.123], [2.138, 4.354, 2.864], [2.44, 0.008, 8.888], [8.242, 3.224, 4.686], [3.625, 7.901, 10.707], [1.347, 7.156, 0.353], [9.599, 1.914, 2.568], [8.735, 5.26, 3.16], [0.533, 8.236, 9.52], [5.848, 9.07, 10.701], [5.43, 7.558, 1.68], [11.035, 6.811, 7.301], [3.379, 8.267, 3.349], [10.17, 8.595, 0.328], [10.23, 3.779, 1.304], [5.201, 11.151, 4.51], [10.018, 9.188, 7.821], [2.498, 5.883, 9.474], [6.585, 5.15, 4.845], [8.549, 10.601, 2.42], [6.293, 4.974, 7.524], [1.476, 1.834, 3.467], [4.348, 0.133, 7.037], [5.905, 2.58, 0.187]], "Si": [[3.075, 4.383, 9.076], [7.546, 4.388, 3.809], [0.156, 8.251, 7.962], [10.346, 5.372, 7.501], [8.712, 8.682, 10.86], [3.535, 4.794, 2.19], [5.616, 11.132, 6.077], [4.826, 8.294, 9.697], [10.184, 4.791, 2.584], [4.001, 10.968, 8.615], [5.844, 5.353, 9.046], [6.905, 8.483, 5.328], [6.159, 8.861, 1.085], [9.926, 2.108, 0.825], [7.755, 1.504, 7.603], [1.282, 3.384, 3.898], [5.058, 0.087, 2.917], [8.534, 5.895, 9.679], [4.741, 7.424, 3.148], [0.579, 8.611, 11.166], [6.202, 5.935, 6.226], [9.435, 3.129, 5.818], [5.77, 2.817, 1.783], [9.6, 10.473, 8.698], [2.727, 6.602, 10.885]], "Te": [[9.485, 9.149, 3.115], [9.034, 0.853, 3.953], [2.413, 8.494, 5.514], [3.339, 4.878, 5.693], [0.239, 4.332, 10.394], [1.316, 7.207, 2.761], [1.69, 11.157, 3.107], [1.137, 0.605, 10.358], [6.748, 1.037, 10.627]]}}, "structure_relaxed_by_dft": {"cubic_cell_side_angstrom": 11.248, "positions_angstrom": {"O": [[3.077, 4.414, 7.505], [1.375, 10.104, 11.187], [8.367, 7.509, 9.977], [10.661, 2.659, 10.458], [7.201, 7.273, 6.319], [5.867, 8.014, 4.213], [0.05, 4.464, 8.528], [0.746, 8.839, 1.94], [1.341, 8.893, 7.059], [10.282, 1.841, 5.273], [4.357, 5.864, 3.177], [8.29, 9.036, 4.628], [2.164, 6.371, 5.509], [5.028, 0.568, 9.709], [8.727, 0.191, 7.831], [2.177, 10.537, 4.825], [8.718, 10.091, 10.03], [4.346, 3.468, 1.95], [10.91, 6.287, 2.354], [4.375, 9.403, 8.685], [7.153, 5.206, 10.054], [5.912, 1.402, 2.51], [7.189, 1.973, 9.083], [4.657, 4.461, 9.57], [11.067, 4.001, 3.742], [10.986, 0.065, 9.244], [6.819, 3.807, 2.559], [1.784, 3.68, 5.427], [2.128, 3.371, 9.828], [3.518, 0.249, 2.528], [8.933, 5.668, 8.183], [7.814, 8.717, 1.025], [6.723, 1.121, 6.505], [4.674, 6.421, 6.175], [9.803, 5.424, 10.638], [6.349, 9.738, 6.254], [5.452, 6.989, 9.13], [8.713, 2.747, 7.216], [5.745, 10.142, 2.078], [0.831, 8.182, 4.416], [10.461, 10.662, 4.111], [11.091, 0.869, 0.811], [8.487, 1.796, 0.27], [3.261, 5.59, 0.806], [10.194, 4.563, 6.169], [2.178, 4.349, 2.89], [2.482, 0.011, 8.973], [8.292, 3.256, 4.722], [3.644, 7.928, 10.772], [1.343, 7.2, 0.336], [9.66, 1.914, 2.579], [8.798, 5.261, 3.163], [0.555, 8.302, 9.569], [5.864, 9.125, 10.79], [5.485, 7.61, 1.703], [11.102, 6.83, 7.376], [3.386, 8.302, 3.345], [10.229, 8.637, 0.315], [10.299, 3.79, 1.313], [5.239, 0.007, 4.548], [10.084, 9.233, 7.874], [2.5, 5.921, 9.533], [6.642, 5.194, 4.86], [8.608, 10.681, 2.442], [6.326, 5.03, 7.558], [1.524, 1.837, 3.546], [4.39, 0.127, 7.1], [5.985, 2.6, 0.184]], "Si": [[3.087, 4.428, 9.115], [7.597, 4.412, 3.828], [0.159, 8.288, 8.009], [10.393, 5.395, 7.551], [8.761, 8.73, 10.927], [3.556, 4.828, 2.193], [5.648, 11.199, 6.12], [4.853, 8.345, 9.775], [10.258, 4.804, 2.595], [4.047, 11.033, 8.685], [5.874, 5.403, 9.084], [6.917, 8.532, 5.346], [6.196, 8.93, 1.109], [9.991, 2.119, 0.827], [7.81, 1.502, 7.658], [1.304, 3.402, 3.931], [5.079, 0.091, 2.95], [8.581, 5.916, 9.741], [4.76, 7.468, 3.157], [0.581, 8.665, 11.234], [6.228, 5.973, 6.241], [9.482, 3.145, 5.853], [5.807, 2.834, 1.782], [9.661, 10.522, 8.751], [2.726, 6.64, 10.946]], "Te": [[9.519, 9.235, 3.156], [9.079, 0.878, 3.967], [2.406, 8.509, 5.53], [3.344, 4.907, 5.724], [0.234, 4.337, 10.427], [1.32, 7.25, 2.743], [1.712, 11.231, 3.156], [1.141, 0.59, 10.412], [6.812, 1.058, 10.691]]}}, "run_times": ["melt and quench on the learned potential PET-MAD-S 1.6 (with VASP's single points, to correct its pressure), 6 runs (99 to 102 atoms): 6,871 to 13,885 s each on 4 vCPUs (AMD EPYC).", "r²SCAN+rVV10 relaxation in VASP, 6 runs (99 to 102 atoms): 320 to 1,642 s each on 16 vCPUs (AMD EPYC, Intel Xeon).", "r²SCAN response to a field in VASP, 4 runs (99 to 102 atoms): 843 to 2,171 s each on 16 vCPUs (AMD EPYC, Intel Xeon).", "r²SCAN response to a field in VASP (again, by damped steps, as the Born charges had missed their sum rule), 3 runs (102 atoms): 1,614 to 2,614 s each on 16 vCPUs (AMD EPYC).", "r²SCAN+rVV10 force constants in VASP, 4 runs (99 to 102 atoms): 627 to 770 s each on 16 vCPUs (AMD EPYC, Intel Xeon).", "r²SCAN+rVV10 elastic constants in VASP, 6 runs (99 to 102 atoms): 816 to 1,845 s each on 16 vCPUs (AMD EPYC).", "HSE06 levels in VASP, 4 runs (99 to 102 atoms): 126 to 230 s each on 16 vCPUs (AMD EPYC).", "r²SCAN optical spectrum in VASP, 4 runs (99 to 102 atoms): 569 to 1,023 s each on 16 vCPUs (AMD EPYC, Intel Xeon)."]}